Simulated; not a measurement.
{"formula": "Rb2PdCl2F4", "space_group": "I4/mmm", "property": "Bader charges", "method": {"name": "r²SCAN, with Bader's analysis of the density", "program": "our DFT code", "known_error": "In our tests on over 100 crystals, our DFT code's and VASP's mean charges of an element differed by 0.01 e in the median, and by about 0.3 e at most, in perchlorates, where our DFT code's match a calculation with all the electrons."}, "notes": ["A Bader charge is not an oxidation state: in a salt it's usually smaller, and in an alloy it also counts how the atoms share the space.", "Our own script averages the atoms' charges, and gives any maximum of the density on a bond between two like atoms of a non-metal or metalloid to those atoms.", "The remaining notes are on the crystal's structure and ground state.", "In our tests on compounds of Rh, Ir, Pd, Pt or Au with oxygen or a halogen, the gap in r²SCAN was typically 30 to 50% narrower than HSE06's, which may itself be too wide."], "values": {"mean_charges_e": {"Rb": 0.91, "Pd": 1.58, "Cl": -0.43, "F": -0.63}, "mean_basin_volumes_Å3": {"Rb": 26.2, "Pd": 11.0, "Cl": 28.0, "F": 15.6}}, "structure": {"cell": {"a": 6.701, "c": 8.105}, "sites": [["Rb", "4d", 0, 0.5, 0.25], ["Pd", "2a", 0, 0, 0], ["Cl", "4e", 0, 0, 0.2846], ["F", "8h", 0.2037, 0.2037, 0]], "relaxed_in": "r²SCAN", "starting_structure": "a calculated one, made by putting other elements into a structure from the Materials Project or the Crystallography Open Database and relaxing it with the learned potential PET-OMat"}, "ground_state": {"method": "r²SCAN", "program": "our DFT code", "energy_above_hull_meV_per_atom": 26, "magnetic_order": "none"}, "run_times": {"this_property": ["Our DFT code, r²SCAN single point with Bader charges (9 atoms, 192 k-points): 12 s on 4 vCPUs (Intel Xeon)."]}}